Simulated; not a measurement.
{"formula": "Cu2MgSiTe3S", "space_group": "Cm", "property": "point defect", "of": {"defect": "S vacancy"}, "method": {"name": "HSE06 supercell at one k-point, with the atoms held where r²SCAN+rVV10 left them after a search in PBEsol, and corrected for its size", "program": "VASP 6.6.1, with our DFT code for the band gap and the permittivities, and pydefect 0.10.1 for the correction", "known_error": "Seven anion vacancies' levels were 0.5 eV from measured ones on average."}, "notes": ["Charges from +2 to −2 were calculated, in a supercell of 48 atoms whose images lie 10.9 Å apart. There, at one mean-value k-point, away from Γ, VASP relaxed 13 defect structures with PBEsol, and then, with r²SCAN+rVV10, the best at each charge that the defect held. A relaxation stops, often at its first step in the second functional, once it is predicted to gain under 4 meV more in the first or 8 meV in the second, and that gain is counted. One that runs out of steps may have up to 50 meV left. The size correction (after Kumagai and Oba) uses a static permittivity of 9.8 to 10.7 by axis.", "The remaining notes are on the crystal's structure and ground state.", "r²SCAN+rVV10 puts Cu's and Ag's filled d levels too high, so such a compound's gap is typically 0.6 to 1.1 eV too narrow, and can close."], "caution": "Some of these results are doubtful; see the notes after them.", "structure": {"cell": {"a": 8.384, "b": 8.391, "c": 6.968, "beta": 125.8}, "sites": [["Cu", "4b", 0, 0.225, 0], ["Mg", "2a", 0.4545, 0, 0.4455], ["Si", "2a", 0.0048, 0, 0.4664], ["Te", "2a", 0.6314, 0, 0.2041], ["Te", "4b", 0.1253, 0.2365, 0.7413], ["S", "2a", 0.0916, 0, 0.2256]], "relaxed_in": "r²SCAN+rVV10", "starting_structure": "a calculated one from the Open Quantum Materials Database"}, "values": {"host_band_gap_eV": 1.72, "stable_charges": [0, -1, -2], "transition_levels": [{"charges": "0/-1", "above_valence_band_eV": 1.45, "below_conduction_band_eV": 0.27}, {"charges": "-1/-2", "above_valence_band_eV": 1.59, "below_conduction_band_eV": 0.13}]}, "ground_state": {"method": "r²SCAN+rVV10", "program": "our DFT code", "energy_above_hull_meV_per_atom": 87, "magnetic_order": "none"}, "notes_on_the_results": {"notes": ["VASP then ran HSE06 on three of the defect's structures and on the perfect cell, with the atoms held. Those are the states that were stable in r²SCAN or might become so, and the hybrid hasn't tested any other charge. The valence-band top is the perfect cell's highest level, moved by r²SCAN's step from its k-point to the true top, and the gap of 1.7 eV is HSE06's by our DFT code. These values leave out spin–orbit coupling, which narrows the ground state's gap by 0.08 eV.", "As the Fermi level rises through the gap, the defect's charge goes from 0 to −1, then −2. (0/−1) lies 1.45 eV above the valence-band top and 0.27 eV below the conduction-band bottom. (−1/−2) lies 1.59 eV above the valence-band top and 0.13 eV below the conduction-band bottom. No positive state was found to be stable in the gap.", "Counting from the valence-band top, the study from r²SCAN+rVV10's energies, in the same gap, has (0/−1) at 1.28 eV; (−1/−2) at 1.57 eV.", "At a charge of 0, its nearest Si (at first 2.18 Å away) moves about 0.4 Å inwards, its 2 nearest Cu (at first 2.28 Å away) move by up to 0.7 Å outwards and 0.8 Å inwards, and its nearest Mg (at first 2.48 Å away) moves about 0.35 Å inwards. At a charge of −1, with one unpaired electron and 53% of the atoms' spin on two Cu, one Si and one Te, one Cu atom nearby moves 1.6 Å towards the site, and then has 1 Si at 2.34 Å, 1 Cu at 2.44 Å and 1 Mg at 2.65 Å. At a charge of −2, one Cu atom nearby moves 1.9 Å, into the empty site, and then has 1 Si at 2.25 Å, 1 Cu at 2.35 Å and 1 Mg at 2.56 Å.", "That near the conduction-band bottom, and at so high a charge, (−1/−2) may not lie in the gap at all, given the error of the correction for the cell's size.", "At a charge of −2 it has in effect become Cu on S's site beside a vacancy of Cu. No barrier to that change was calculated, so a plain vacancy may persist, with other levels. Only the nearest neighbours are listed, so longer bonds may be left out.", "The charge −1 is stable by only 0.07 eV, which is within this method's error, so it may not be stable at all."]}, "run_times": {"this_property": ["Our DFT code, r²SCAN single point, 2 runs (8 atoms): 10 s (60 k-points) and 24 s (200 k-points) on 4 vCPUs (AMD EPYC).", "Our DFT code, r²SCAN single point with band energies, 2 runs (8 atoms, 60 k-points): 10 s (bands at 21 k-points) and 30 s (bands at 106 k-points) on 4 vCPUs (AMD EPYC).", "Our DFT code, HSE06 single point with band energies (8 atoms, 75 k-points, bands at 5 k-points): 2.0 min on 16 vCPUs (AMD EPYC).", "Our DFT code, r²SCAN single point with band energies (8 atoms, 100 k-points, bands at 4 k-points): 13 s on 4 vCPUs (AMD EPYC).", "Our DFT code, r²SCAN DFPT Γ-point phonons, permittivity and Born charges with their ground state (8 atoms, 120 k-points, further k-points of its own for the field's response): 71 s on 16 vCPUs (AMD EPYC).", "pydefect, finite-size charge corrections, 13 runs: 2 to 3 s each on 4 vCPUs (AMD EPYC), summing to 30 s.", "Its runs, timed or not, include those on the perfect crystal, and the semilocal search for the defect's structures."]}}